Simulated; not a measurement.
{"formula": "RbTlCaI4", "space_group": "I4mm", "property": "Bader charges", "method": {"name": "r²SCAN+rVV10, with Bader's analysis of the density", "program": "our DFT code", "known_error": "In our tests on over 100 crystals, our DFT code's and VASP's mean charges of an element differed by 0.01 e in the median, and by about 0.3 e at most, in perchlorates, where our DFT code's match a calculation with all the electrons."}, "notes": ["A Bader charge is not an oxidation state: in a salt it's usually smaller, and in an alloy it also counts how the atoms share the space.", "Our own script averages the atoms' charges, and gives any maximum of the density on a bond between two like atoms of a non-metal or metalloid to those atoms.", "The values leave out spin–orbit coupling.", "The remaining notes are on the crystal's structure and ground state.", "Without spin–orbit coupling, the gap in r²SCAN+rVV10 of a halide of Tl or Pb is typically about 10% too narrow.", "With spin–orbit coupling a gap in r²SCAN+rVV10 is usually too narrow, so it needn't be nearer the real one than the gap without."], "structure": {"cell": {"a": 6.009, "c": 17.8}, "sites": [["Rb", "2a", 0, 0, 0], ["Tl", "2a", 0, 0, 0.2714], ["Ca", "2a", 0, 0, 0.633], ["I", "2a", 0, 0, 0.4578], ["I", "2a", 0, 0, 0.8045], ["I", "4b", 0, 0.5, 0.1354]], "relaxed_in": "r²SCAN+rVV10", "starting_structure": "a calculated one from the Alexandria database"}, "values": {"mean_charges_e": {"Rb": 0.86, "Tl": 0.7, "Ca": 1.49, "I": -0.76}, "mean_basin_volumes_Å3": {"Rb": 32.3, "Tl": 38.8, "Ca": 13.7, "I": 55.5}}, "ground_state": {"method": "r²SCAN+rVV10", "program": "our DFT code", "energy_above_hull_meV_per_atom": 96, "magnetic_order": "none"}, "notes_on_the_results": {"notes": ["The basins leave out 4% of the cell, where the density is under 0.001 electrons per bohr³."]}, "run_times": {"this_property": ["Our DFT code, r²SCAN+rVV10 single point with Bader charges (7 atoms, 147 k-points): 40 s on 4 vCPUs (Intel Xeon)."]}}